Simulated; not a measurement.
{"formula": "In2AsP", "space_group": "R3m", "property": "point defect", "of": {"defect": "O on P's site"}, "method": {"name": "DD-RSH-CAM supercell at one k-point, with the atoms held where r²SCAN+rVV10 left them after a search in PBEsol, and corrected for its size", "program": "VASP 6.6.1, with our DFT code for the band gap and the permittivities, and pydefect 0.10.1 for the correction", "known_error": "Seventeen donors' levels were 0.19 eV from measured ones on average, but the six deeper than 0.1 eV were 0.4 off and the worst 1.7."}, "notes": ["Only the nearest neighbours are listed, so longer bonds may be left out.", "A shallow level's depth isn't the hybrid's own, since the model takes its mass and permittivity from the study in r²SCAN."], "caution": "Some of these results are doubtful; see the notes after them.", "structure": {"cell": {"a": 4.23, "c": 20.728}, "sites": [["In", "3a", 0, 0, 0], ["In", "3a", 0, 0, 0.4955], ["As", "3a", 0, 0, 0.6224], ["P", "3a", 0, 0, 0.1231]], "relaxed_in": "r²SCAN+rVV10", "starting_structure": "a calculated one from the Alexandria database"}, "values": {"host_band_gap_eV": 0.87, "stable_charges": [1, 0], "transition_levels": [{"charges": "+1/0", "above_valence_band_eV": 0.87, "below_conduction_band_eV": 0.0, "kind": "shallow donor"}]}, "ground_state": {"method": "r²SCAN+rVV10", "program": "our DFT code", "energy_above_hull_meV_per_atom": 6, "magnetic_order": "none"}, "notes_on_the_results": {"notes": ["Charges from +1 to −3 were calculated, in a supercell of 48 atoms whose images lie 11.2 Å apart. There, at one mean-value k-point, away from Γ, VASP relaxed 17 defect structures with PBEsol, and then, with r²SCAN+rVV10, the best at each charge that the defect held. A relaxation stops, often at its first step in the second functional, once it is predicted to gain under 4 meV more in the first or 8 meV in the second, and that gain is counted. One that runs out of steps may have up to 50 meV left. The size correction (after Kumagai and Oba) uses a static permittivity of 13.9 to 14.0 by axis. Across a direct gap of only 0.54 eV that permittivity may be too large, and so the correction too small.", "VASP then ran DD-RSH-CAM on three of the defect's structures and on the perfect cell, with the atoms held. Those are the states that were stable in r²SCAN or might become so, and the hybrid hasn't tested any other charge. The valence-band top is the perfect cell's highest level, moved by r²SCAN's step from its k-point to the true top, and the gap of 0.9 eV is DD-RSH-CAM's by our DFT code. DD-RSH-CAM's share of exact exchange falls from 100% at short range to 9% at long range, which is the inverse of the crystal's electronic permittivity, and is half way between at 0.4 Å.", "As the Fermi level rises through the gap, the defect's charge goes from +1 to 0. (+1/0) is shallow: no deeper state of its electron was found, and a hydrogen-like model with a calculated band mass of 0.069 free-electron masses binds it by under 0.01 eV. No negative state was found to be stable in the gap (though the crossing (+1/−1) lies only 0.14 eV inside the conduction band).", "Counting from the valence-band top, the study from r²SCAN+rVV10's energies, in HSE06's gap of 0.8 eV, has (+1/0) at 0.79 eV. That puts (+1/0) 0.04 eV below HSE06's conduction-band bottom.", "At a charge of +1, it has 4 In at 2.30 to 2.37 Å, where P had 4 In at 2.57 Å.", "Another form of this crystal is 4 meV per atom lower, so this one may be unstable to a distortion that this supercell can't hold.", "The remaining notes are on the crystal's structure and ground state.", "At its size, the gap in r²SCAN+rVV10 is typically 20 to 40% too narrow, by our tests, and can be under half the real one."]}, "run_times": {"this_property": ["Our DFT code, r²SCAN DFPT permittivity and Born charges with their ground state (4 atoms, 392 k-points, further k-points of its own for the field's response): 36 s on 16 vCPUs (AMD EPYC).", "Our DFT code, RPA@r²SCAN dielectric matrix at one q-point with its ground state (4 atoms, 4 k-points, 961 empty bands, 150 eV screening cutoff): 8 s on 16 vCPUs (AMD EPYC).", "Our DFT code, DD-RSH-CAM single point (4 atoms, 196 k-points): 30 s on 16 vCPUs (AMD EPYC).", "Our DFT code, DD-RSH-CAM's screened stand-in single point with band energies (4 atoms, 196 k-points, bands at 2 k-points): 56 s on 16 vCPUs (AMD EPYC).", "Our DFT code, r²SCAN single point, 2 runs (4 atoms): 6 s (108 k-points) and 7 s (392 k-points) on 4 vCPUs (AMD EPYC).", "Our DFT code, r²SCAN single point with band energies, 5 runs (4 atoms): from 6 s (242 k-points, bands at 19 k-points) to 13 s (242 k-points, bands at 150 k-points) on 4 vCPUs (AMD EPYC), summing to 38 s.", "Our DFT code, HSE06 single point with band energies (4 atoms, 196 k-points, bands at 2 k-points): 26 s on 16 vCPUs (AMD EPYC).", "Our DFT code, r²SCAN DFPT Γ-point phonons, permittivity and Born charges with their ground state (4 atoms, 392 k-points, further k-points of its own for the field's response): 47 s on 16 vCPUs (AMD EPYC).", "pydefect, finite-size charge corrections, 21 runs: 2 to 4 s each on 4 vCPUs (AMD EPYC), summing to 53 s.", "Its runs, timed or not, include those on the perfect crystal, and the semilocal search for the defect's structures."]}}